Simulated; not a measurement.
{"formula": "SrCu7O12", "space_group": "Im-3", "property": "Bader charges", "method": {"name": "r²SCAN, with Bader's analysis of the density", "program": "our DFT code", "known_error": "In our tests on over 100 crystals, our DFT code's and VASP's mean charges of an element differed by 0.01 e in the median, and by about 0.3 e at most, in perchlorates, where our DFT code's match a calculation with all the electrons."}, "notes": ["Sites are numbered by element in the order of the structure's list, and are given only where an element's atoms differ by 0.05 e or more.", "A Bader charge is not an oxidation state: in a salt it's usually smaller, and in an alloy it also counts how the atoms share the space.", "Our own script averages the atoms' charges, and gives any maximum of the density on a bond between two like atoms of a non-metal or metalloid to those atoms.", "Electrons between the atoms, as in an electride, count as an atom's unless the density has a maximum there.", "The remaining notes are on the crystal's structure and ground state.", "Without a U, r²SCAN can turn an insulating oxide or halide with moments into a metal.", "r²SCAN can give a metal moments that are too large, or that the real one lacks, and can choose the wrong order."], "values": {"mean_charges_e": {"Sr": 1.61, "Cu": 1.4, "O": -0.95}, "charges_of_unlike_sites_e": {"Cu1": 1.36, "Cu2": 1.44}, "mean_basin_volumes_Å3": {"Sr": 13.6, "Cu": 7.8, "O": 10.3}}, "structure": {"cell": {"a": 7.259}, "sites": [["Sr", "2a", 0, 0, 0], ["Cu", "6b", 0, 0.5, 0.5], ["Cu", "8c", 0.25, 0.25, 0.25], ["O", "24g", 0, 0.1752, 0.3157]], "relaxed_in": "r²SCAN", "starting_structure": "a calculated one from the Alexandria database"}, "ground_state": {"method": "r²SCAN", "program": "our DFT code", "energy_above_hull_meV_per_atom": 58, "magnetic_order": "antiferromagnetic"}, "run_times": {"this_property": ["Our DFT code, r²SCAN single point with Bader charges (40 atoms, 256 k-points, spin-polarised): 43 s on 16 vCPUs (AMD EPYC)."]}}